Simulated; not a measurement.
{"formula": "MgHgCd2S4", "space_group": "I-42m", "property": "Bader charges", "method": {"name": "r²SCAN+rVV10, with Bader's analysis of the density", "program": "our DFT code", "known_error": "In our tests on over 100 crystals, our DFT code's and VASP's mean charges of an element differed by 0.01 e in the median, and by about 0.3 e at most, in perchlorates, where our DFT code's match a calculation with all the electrons."}, "notes": ["A Bader charge is not an oxidation state: in a salt it's usually smaller, and in an alloy it also counts how the atoms share the space.", "Our own script averages the atoms' charges, and gives any maximum of the density on a bond between two like atoms of a non-metal or metalloid to those atoms.", "The values leave out spin–orbit coupling.", "The remaining notes are on the crystal's structure and ground state.", "The gap in r²SCAN+rVV10 is typically 20 to 30% too narrow, by our tests."], "structure": {"cell": {"a": 5.8, "c": 11.644}, "sites": [["Mg", "2a", 0, 0, 0], ["Hg", "2b", 0, 0, 0.5], ["Cd", "4d", 0, 0.5, 0.25], ["S", "8i", 0.2409, 0.2409, 0.1227]], "relaxed_in": "r²SCAN+rVV10", "starting_structure": "a calculated one from the Alexandria database"}, "values": {"mean_charges_e": {"Mg": 1.67, "Hg": 0.59, "Cd": 0.93, "S": -1.03}, "mean_basin_volumes_Å3": {"Mg": 6.3, "Hg": 25.1, "Cd": 20.4, "S": 30.9}}, "ground_state": {"method": "r²SCAN+rVV10", "program": "our DFT code", "energy_above_hull_meV_per_atom": 29, "magnetic_order": "none"}, "run_times": {"this_property": ["Our DFT code, r²SCAN+rVV10 single point with Bader charges (8 atoms, 200 k-points): 25 s on 4 vCPUs (AMD EPYC)."]}}